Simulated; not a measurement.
{"formula": "Na3UI2Cl6", "space_group": "C2/m", "property": "magnetic ground state among collinear orders", "method": {"name": "r²SCAN+U (U = 1 eV on uranium)", "program": "dft", "known_error": "On oxides and halides of Ce and uranium we have tested it on only two measured magnets, which are too few to give its error."}, "notes": ["The moments are spins alone, and a site's is that within a sphere whose radius is about 0.4 of its atom's shortest bond.", "A label such as Cl1 counts that element's sites, in the structure's order.", "The values with spin–orbit coupling rest on a further run, with no atom moved and the spins started along c. All the others leave it out. A small change in an actinide's spin doesn't show that the coupling matters little.", "The moments on uranium are the spins alone, without the orbital moment, which opposes the spin and is usually as large or larger. The real moments on uranium, and their order, may be quite different, or they may vanish.", "The ground state's two gaps alone don't show whether spin–orbit coupling has inverted the bands.", "In our tests on UO₂, CeO₂ and CeF₃, the gap in r²SCAN+U was about 1 to 3 eV too narrow (against the measured gaps in Chen and Kaltsoyannis, J. Phys. Chem. C 126, 11426, 2022; Lukens et al., Chemical Science, 2023; and Itoh et al., Journal of Luminescence, 2009).", "With spin–orbit coupling a gap in r²SCAN+U is usually too narrow, unless the bands are inverted, so it needn't be nearer the real one than the gap without."], "caution": "Some of these results are doubtful; see the notes after them.", "values": {"magnetic_order": "ferromagnetic", "kind_of_order_is_decided_in_this_method": false, "net_moment_μB_per_formula_unit": 1.0, "magnetisation_T": 0.03, "site_moments_μB": {"U": 1.17, "Cl1": -0.05, "Cl2": -0.04}, "with_spin_orbit": {"sizes_of_spin_moments_μB": {"U": 1.07}, "net_spin_moment_μB_per_formula_unit": 0.93}, "without_it_on_the_same_k_points": {"sizes_of_spin_moments_μB": {"U": 1.17}, "net_spin_moment_μB_per_formula_unit": 1.0}, "list_of_orders": [{"order": "parallel spins", "energy_meV_per_magnetic_atom": 0}, {"order": "spins opposed in all of the U–U pairs at 6.08 Å, none at 8.41 Å and none at 8.64 Å", "energy_meV_per_magnetic_atom": 0.0}, {"order": "spins opposed in none of the U–U pairs at 6.08 Å, all at 8.41 Å and half at 8.64 Å", "energy_meV_per_magnetic_atom": 0.1}, {"order": "spins opposed in none of the U–U pairs at 6.08 Å, none at 8.41 Å and all at 8.64 Å", "energy_meV_per_magnetic_atom": 0.1}]}, "structure": {"cell": {"a": 15.099, "b": 8.409, "c": 6.08, "beta": 88.89}, "sites": [["Na", "2a", 0, 0, 0], ["Na", "4f", 0.25, 0.25, 0.5], ["U", "2d", 0, 0.5, 0.5], ["I", "4i", 0.1806, 0, 0.1942], ["Cl", "4i", 0.3582, 0, 0.7317], ["Cl", "8j", 0.0688, 0.2843, 0.7365]], "relaxed_in": "r²SCAN+U (U = 1 eV on uranium)", "starting_structure": "a calculated one from the Alexandria database"}, "ground_state": {"method": "r²SCAN+U", "program": "dft", "energy_above_hull_meV_per_atom": 85}, "notes_on_the_results": {"notes": ["By their coarse meshes of k-points, the list's energies can be several meV off.", "The lowest orders that were compared lie within 1 meV per magnetic atom of each other, so in this method the crystal would order only below about 10 K, if at all, unless other pairs of spins couple more strongly.", "The magnetic order is undecided, since the lowest states are too close to rank with confidence. One of them has opposed spins and no net moment, and the values are for another.", "This is the lowest state found from seven collinear starts. The list's distances and energies, per U, are from rougher runs with fewer k-points, on the structure relaxed from parallel spins. With the full k-points, and relaxed only where that promised a gain, the best other state lies within 0.1 meV per U of it. The list leaves out further states, from +0.2 up.", "The electrons with a U may settle in several states, and this is the lowest that a search found in this cell."]}}